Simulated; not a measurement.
{"property": "migration barrier of a dopant or an impurity", "host": "Mo", "host_structure": "bcc", "guest": "Ge", "defect": "Ge on a site of Mo, paired with a vacancy of Mo", "definition": "The highest point of the lowest path that was found on which the guest can travel without end in at least one direction, counted from the defect's lowest form (a form is a relaxed local minimum). As for diffusion in equilibrium, the path needn't pass through that form, though a guest that starts there has to get out of it first. Only paths on which the vacancy stays within 4.5 Å of the guest's site count, so the path has any way that the vacancy needs round the guest as well as their exchange. It leaves out the energy to form the vacancy.", "method": "Plane-wave PAW DFT in our DFT code, on the host's r²SCAN lattice, with the supercell fixed and all atoms free. Forms were relaxed from many starts and joined by climbing-image elastic bands, in r²SCAN at 420 eV, in 128 sites with 2×2×2 k-points. In all it took 11 relaxations and 12 bands in r²SCAN. r²SCAN's barrier is from single points on the deciding structures, at 520 eV with 4×4×4 k-points. It has no spin polarisation. There is no zero-point, thermal, spin–orbit or added dispersion term.", "known_errors": "r²SCAN missed 10 measured activation energies of solutes in Cu and Al by 0.23 eV on average (at worst 0.56 too low). No other host was checked. The search can miss a lower form or path. A second one, with other random starts and twice the effort, moved 3 of 97 barriers by over 0.1 eV. VASP, on the same structures, came within 0.02 eV of 18 r²SCAN barriers of closed-shell defects in hosts with a gap, on average, and 0.11 at worst.", "migration_barrier_eV": {"r2SCAN": 1.61}, "r2SCAN_barrier_is_for_travel": "in all three dimensions", "highest_hop_in_which_the_guest_moves": {"top_over_the_lowest_form_eV": {"r2SCAN": 0.4}, "top_over_its_own_lower_end_in_r2SCAN_as_relaxed_eV": 0.39}, "diffusion_by_thermal_vacancies": {"about": "The activation energy is the formation energy, less the binding (positive if they attract), plus the migration barrier, all in r²SCAN.", "r2SCAN_vacancy_formation_eV": 3.07, "r2SCAN_binding_of_the_lowest_pair_eV": 0.44, "r2SCAN_activation_energy_eV": 4.25}, "directions": {"about": "These are r²SCAN's as relaxed, and those by extent count from form A. Directions and planes are in the conventional cell, and stand for their equivalents, which together may span more dimensions than one path does. All but the lowest had a lighter search, and so are upper bounds.", "r2SCAN_barriers_by_extent_of_travel_eV": {"in all three dimensions": 1.56}}, "path": {"about": "Structures and energies here are r²SCAN's as relaxed, before the final single points, and energies count from form A. A letter stands for all of a form's copies by symmetry, and a hop may be taken either way. Up to five of the lowest forms are listed, with those on the path. Other atoms than those named may lie well off their sites.", "forms": {"A": {"r2SCAN_energy_eV": 0.0, "is": "Ge on a site of Mo, with a site of Mo empty 2.7 Å from its own. Nearest to the guest are 10 Mo at 2.69 to 2.98 Å and 3 Mo at 3.25 to 3.26 Å."}, "B": {"r2SCAN_energy_eV": 0.26, "is": "Ge on a site of Mo, with a site of Mo empty 3.1 Å from its own. Nearest to the guest are 8 Mo at 2.73 to 2.77 Å and 5 Mo at 3.11 to 3.16 Å."}, "C": {"r2SCAN_energy_eV": 0.34, "is": "Ge on a site of Mo, with a site of Mo empty 4.5 Å from its own. Nearest to the guest are 8 Mo at 2.75 to 2.76 Å and 6 Mo at 3.10 to 3.14 Å."}}, "hops": [{"hop": 1, "between": ["A", "B"], "largest_moves": "Mo by 2.7 Å", "r2SCAN_energies_along_it_eV": [0.0, 0.41, 1.25, 1.56, 1.5, 1.24, 0.57, 0.26], "is_the_highest": true}, {"hop": 2, "between": ["A", "A"], "largest_moves": "Ge by 2.3 Å", "r2SCAN_energies_along_it_eV": [0.0, 0.12, 0.32, 0.39, 0.31, 0.11, 0.0]}], "a_sequence_of_hops_that_repeats": [1, 1, 2], "at_the_highest_saddle": "Nearest to the guest are 8 Mo at 2.67 to 2.79 Å and 5 Mo at 3.06 to 3.15 Å."}, "r2SCAN_as_relaxed_by_sites_in_the_supercell_eV": {"128": 1.56}, "structures": {"about": "The cells are the host's r²SCAN ones. The atoms are those within 4.5 Å of the guest, in Å from it, as r²SCAN relaxed them. The saddle needn't lie beside the lowest form.", "space_group": "Im-3m (229)", "conventional_cell_ang": [[3.151, 0.0, 0.0], [0.0, 3.151, 0.0], [0.0, 0.0, 3.151]], "supercell_ang": [[0.0, 12.605, 0.0], [12.605, 0.0, 0.0], [0.0, 0.0, -12.605]], "lowest_form": ["Ge 0.00 0.00 0.00", "Mo 1.47 -1.71 -1.47", "Mo 1.47 1.47 1.71", "Mo -1.71 1.47 -1.47", "Mo 1.45 -1.70 1.70", "Mo -1.70 -1.70 -1.45", "Mo -1.70 1.45 1.70", "Mo -1.70 -1.70 1.70", "Mo 2.98 -0.11 0.11", "Mo -0.11 -0.11 -2.98", "Mo -0.11 2.98 0.11", "Mo -0.13 -3.25 0.13", "Mo -0.13 -0.13 3.25", "Mo -3.25 -0.13 0.13", "Mo 3.02 -0.11 -3.02", "Mo 3.02 3.02 0.12", "Mo -0.12 3.02 -3.02", "Mo 3.02 -3.29 0.12", "Mo 3.02 -0.12 3.29", "Mo -0.13 -3.29 -3.03", "Mo -0.13 3.03 3.29", "Mo -3.29 -0.12 -3.03", "Mo -3.29 3.03 0.12"], "highest_saddle": ["Ge 0.00 0.00 0.00", "Mo 2.50 0.67 -0.67", "Mo -1.54 1.58 -1.58", "Mo -1.56 -1.61 -1.57", "Mo -1.56 1.57 1.61", "Mo 1.62 -1.57 1.57", "Mo -1.56 -1.60 1.60", "Mo 1.59 -1.65 -1.59", "Mo 1.59 1.59 1.65", "Mo 0.07 3.06 -0.01", "Mo 0.08 0.01 -3.06", "Mo -3.10 -0.01 0.01", "Mo 0.02 -3.15 0.01", "Mo 0.02 -0.01 3.15", "Mo -3.11 -0.01 -3.14", "Mo -3.11 3.14 0.01", "Mo 0.04 3.14 -3.14", "Mo -3.13 -3.17 0.01", "Mo -3.13 -0.01 3.17", "Mo 3.18 -3.12 0.01", "Mo 3.18 -0.01 3.12", "Mo 0.04 -3.16 3.16", "Mo 0.03 -3.18 -3.15", "Mo 0.03 3.15 3.18"]}, "warnings_in_any_run_including_those_set_aside": {"cutoff_below_recommended": "The cutoff of 420 eV is below the recommended 500 eV."}, "run_times": ["a stretch of the search, which is many r²SCAN relaxations and elastic bands, in our DFT code, 2 runs (127 atoms): 5,020 to 6,760 s each on 32 vCPUs (AMD EPYC, Intel Xeon).", "r²SCAN single point, at the higher cutoff and on the finer mesh, in our DFT code, 5 runs (127 atoms): 255 to 324 s each on 16 vCPUs (AMD EPYC).", "r²SCAN single point, at the higher cutoff and on the finer mesh, in our DFT code, 5 runs (127 atoms): 471 to 549 s each on 32 vCPUs (AMD EPYC).", "r²SCAN relaxation and single point of a cell without the pair, in our DFT code, 3 runs (127 to 128 atoms): 394 to 481 s each on 16 vCPUs (AMD EPYC).", "r²SCAN relaxation and single point of a cell without the pair, in our DFT code, 3 runs (127 to 128 atoms): 544 to 641 s each on 32 vCPUs (AMD EPYC)."]}